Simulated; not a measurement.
{"defect": "a vacancy of N", "place": "5.2 Å into the amorphous Si₃N₄ from interface 2, amorphous Si₃N₄ over amorphous Al₂O₃", "stack": "amorphous Al₂O₃ on amorphous Si₃N₄", "series": ["the N vacancy in a stack of amorphous Al₂O₃ on amorphous Si₃N₄, by its depth at interface 2, amorphous Si₃N₄ over amorphous Al₂O₃"], "model": "The clean cell has 256 atoms and is 11.0 × 11.0 Å in the plane. It repeats 12 Å of amorphous Si₃N₄ and 11 Å of amorphous Al₂O₃, with no vacuum. The periodic stack has 12 Å of amorphous Si₃N₄ and 11 Å of amorphous Al₂O₃, with two abrupt interfaces and no hydrogen. Both glasses were melted and quenched together, with walls to keep their atoms from mixing, on the learned potential NEP89, and then annealed on the learned potential PET-MAD, while a restraint kept the layers from polarising along the normal. This one was chosen from 8 that r²SCAN relaxed, by their energies, gaps, built-in fields and odd coordinations. r²SCAN aged it by keeping whichever of 280 local disturbances lowered it, and relaxed its atoms and its period at a fixed area. It keeps a mean in-plane compression of 3 GPa, the interfaces' own included. The disorder of so small a cell leaves a built-in field of about 0.4 V/nm in the amorphous Si₃N₄ and 0.8 V/nm in the amorphous Al₂O₃, in r²SCAN. It is one model of many possible local structures. Its offsets depend much on the model, and shouldn't be taken for a real stack's. It puts Al₂O₃'s conduction edge over 1 eV under Si₃N₄'s, where this study's stacks of each on Si imply about 0.3 eV.", "method": "Plane-wave PAW DFT in our DFT code, with waves that fade out about a cutoff of 510 eV and end at 561, the one k-point (¼, ¼, ¼) and 0.01 eV of Gaussian smearing. The meta-GGA r²SCAN and the screened hybrid HSE06 each relaxed all the atoms, at a fixed lattice. The learned potential PET-MAD, which knows no charge, relaxed 114 starts near this site and proposed 32 forms. Rough neutral single points, and then the relaxed states' orbitals, suggested which charges could be stable with the Fermi level between about -0.2 and 4.4 eV on HSE06's scale below. No charge past ±4 was tried, nor past ±2 in a cell that differs from the clean one only by an O atom or an added H. r²SCAN relaxed the likeliest forms, and some that were built by rule, with the charge +3, +2, +1, 0, −1, −2 or −3. In each charge that it held, it also relaxed any new form among the lowest two that another learned potential found from those forms and 32 or more distortions. That search had two rounds, whose starts and forms are counted together, repeats included. The second had more and other distortions, and handed up to twice as many forms to r²SCAN. At the last, one or more charges were also relaxed from the next charge's atoms. HSE06 relaxed the lowest of them and further starts, with the charge +3, +2, +1, 0, −1, −2 or −3. Each charge's lowest state was then solved again, in every functional, with a free spin and a search for lower electronic states. A charge counts only if it stays at the defect. Its periodic images are removed by this study's own solution of Komsa and Pasquarello's model, with a Gaussian charge and a fitted dipole between layers of calculated permittivity, lined up at the far atoms. As a check, HSE06 relaxed each state again in a cell of twice the area, without that search. A layer's band edges are calculated apart, in the same functional on a k-mesh, and lined up by the potential at its inner atoms. They are the bulk material's, and lack a thin layer's confinement, though a monolayer's are those of the lone sheet. A crystal's have r²SCAN's shift from spin–orbit coupling, which nothing else has, and a glass's lie in the tails of its bands. No energy has vibrations or temperature.", "known_errors": "Against 10 measured levels of dangling bonds at Si and SiC under SiO₂, HSE06 was 0.58 eV off on average (28% of the gap). That failed our check, as it did no better between like cases than predicting no change. On Si its +1/0 levels were on average 0.31 eV too low (28%), and its 0/−1 levels 0.13 eV too high (12%). On SiC those of a C adatom over a second-layer C, which may not be the measured centre, were 2.01 eV too high (62%). Against 46 measured levels of main-group defects in bulk crystals, placed in the middle of such stacks' channels, HSE06 gave a value for 43, and was 0.13 eV off on average (7% of the gap). That missed our marks, but beat predicting no change between like cases. Against 24 measured levels of transition metals placed likewise, HSE06 was 0.18 eV off on average (13% of the gap). That passed our check. Against 9 measured levels in insulators, which are less surely assigned, HSE06 gave a value for 7, and was 0.54 eV off on average (8% of the insulator's calculated gap), mostly too low. That missed our marks, but beat predicting no change between like cases. Against 36 measured valence offsets at insulators, HSE06 was 0.73 eV off on average (36% of their size), mostly too low. That missed our marks, but beat predicting no change between like cases. HSE06's isotropic hyperfine couplings were a median of 22% from 9 measured ones. That missed our marks, but beat predicting no change between like cases. This stack's HSE06 barrier for electrons from amorphous Si₃N₄ into amorphous Al₂O₃, as a mean over its interfaces, is 1.60 eV (29% of the latter layer's calculated gap) under the difference of their measured barriers on Si, and has the opposite sign, so which side's band edge is the higher is probably wrong here. At the nitride's K centre (a dangling bond on Si with three N behind it), HSE06 had the neutral's spin on that Si, as measured, at 6 of 6 sites, and the measured negative U at 2 of 6 sites (with no value at 1). The mean of its two levels was 1.22 eV too low (27% of the gap). This is no independent check. A 4×4 k-mesh moved r²SCAN's formation energies of seven defects by up to 0.03 eV (about 1%) in a stack on Si that is 12 Å wide, and a Si vacancy's by 0.18 eV (about 5%) in one of 11 Å. The search for forms had one round unless the method says two, and it can miss a lower one, above all in a glass. After one round, a harder search put some charge over 0.1 eV lower in r²SCAN in 18 of 70 random defects, by 0.55 eV on average (19% of those formation energies) and up to 1.3. After two, a third round did so in 8 of 50 others, by 0.47 eV on average (23% of those formation energies) and up to 1.0. A state with fewer than two unpaired electrons had our DFT code's light search for lower electronic states, and its standard one lowered none of 180 such states. In 139 defects, VASP's r²SCAN levels on the same structures differed by 0.02 eV on average (0.8% of the first layer's HSE06 gap).", "notes": ["In HSE06's charge +3 every held start rebonded, so that the defect left the site at which it was made, or spread into the glass. A level to a charge that stayed includes that rearrangement, which needn't be undone when the carrier returns.", "In HSE06's charge +3 the defect's rebonding has left Si23 short of a bond, about 4 Å away and 4.8 Å into the amorphous Si₃N₄ from interface 2, amorphous Si₃N₄ over amorphous Al₂O₃. A carrier on such an atom counts as staying at the defect, but the place given and the model of the images don't follow it there. ", "A cell of twice the area moves HSE06's energy of charge +3 by +0.18 eV, −2 by +0.31 eV and −3 by +0.42 eV, so the values aren't converged to better than that.", "In HSE06 the conduction band of amorphous Al₂O₃ reaches into the gap of amorphous Si₃N₄, to 3.32 eV, so a level or a Fermi level over that lies in that band.", "At a level outside the gap of amorphous Si₃N₄, one of the two charges would in time give its carrier to those bands. It stays at the defect here, since this thin cell's gap is wider or its own atoms hold it."], "conventions": "Edges, levels and orbitals count from each functional's own valence edge of amorphous Si₃N₄, where that layer comes nearest to the defect. A formation energy has the Fermi level there, and exchanges atoms with N₂ molecules. Atoms keep their numbers in the clean stack. The near atoms' places count from the defect's centre, with z across the layers. Each is at its periodic image nearest that, so a bond may cross the cell's edge. An IAO charge is an atom's charge in our DFT code's intrinsic atomic orbitals. A distortion includes any shift of whole layers against each other, which so small a cell can exaggerate.", "the_site_in_the_clean_stack_in_HSE06": {"atoms": [{"atom": "N55", "bonds_angstrom": ["Si 1.724", "Si 1.726", "Si 1.737"], "bond_angles_degrees": [117.7, 119.6, 122.3], "iao_charge": -1.1}], "distances_between_its_neighbours_angstrom": [2.96, 2.99, 3.02]}, "band_edges_eV": {"HSE06": {"amorphous Si₃N₄": {"valence": 0.0, "conduction": 4.44}, "amorphous Al₂O₃": {"valence": -2.12, "conduction": 3.32}}, "HISS": {"amorphous Si₃N₄": {"valence": 0.0, "conduction": 5.27}, "amorphous Al₂O₃": {"valence": -2.33, "conduction": 4.18}}, "TASK": {"amorphous Si₃N₄": {"valence": 0.0, "conduction": 4.51}, "amorphous Al₂O₃": {"valence": -2.08, "conduction": 4.04}}, "r²SCAN": {"amorphous Si₃N₄": {"valence": 0.0, "conduction": 3.55}, "amorphous Al₂O₃": {"valence": -1.9, "conduction": 2.47}}}, "lowest held charges as the Fermi level rises through the gap of amorphous Si₃N₄": {"HSE06": ["+3", "−1", "−3"], "HISS": ["+3", "−1", "−3"], "TASK": ["+3", "−1", "−3"], "r²SCAN": ["+3", "−1", "−3"]}, "charge_transition_levels": [{"charges": "+3/+2", "eV": {"HSE06": 5.07, "HISS": 5.91, "TASK": 4.65, "r²SCAN": 4.3}, "against amorphous Si₃N₄": {"over the conduction edge": ["HSE06", "HISS", "TASK", "r²SCAN"]}, "in_HSE06": {"both_charges_can_be_the_lowest": false, "mass_weighted_distortion_angstrom_root_u": 7.0, "note": "The two charges differ in their bonds, so the distortion and any relaxation energy include that rebonding, which may have a barrier.", "from the edges of amorphous Si₃N₄, eV": {"over_valence": 5.07, "under_conduction": -0.62}, "from the edges of amorphous Al₂O₃, eV": {"over_valence": 7.19, "under_conduction": -1.75}, "at the fixed atoms of charge +2": {"vertical_level_eV": -0.03}, "eV in a cell of twice the area": 4.84}}, {"charges": "+3/−1", "eV": {"HSE06": 2.5, "HISS": 3.08, "TASK": 2.09, "r²SCAN": 1.86}, "against amorphous Si₃N₄": {"in the gap": ["HSE06", "HISS", "TASK", "r²SCAN"]}, "in_HSE06": {"both_charges_can_be_the_lowest": true, "mass_weighted_distortion_angstrom_root_u": 15.9, "note": "The two charges differ in their bonds, so the distortion and any relaxation energy include that rebonding, which may have a barrier.", "from the edges of amorphous Si₃N₄, eV": {"over_valence": 2.5, "under_conduction": 1.95}, "from the edges of amorphous Al₂O₃, eV": {"over_valence": 4.62, "under_conduction": 0.82}, "eV in a cell of twice the area": 2.48}}, {"charges": "+2/+1", "eV": {"HSE06": 0.27, "HISS": 0.67, "TASK": -0.17, "r²SCAN": -0.13}, "against amorphous Si₃N₄": {"in the gap": ["HSE06", "HISS"], "under the valence edge": ["TASK", "r²SCAN"]}, "in_HSE06": {"both_charges_can_be_the_lowest": false, "mass_weighted_distortion_angstrom_root_u": 9.8, "note": "The two charges differ in their bonds, so the distortion and any relaxation energy include that rebonding, which may have a barrier.", "from the edges of amorphous Si₃N₄, eV": {"over_valence": 0.27, "under_conduction": 4.17}, "from the edges of amorphous Al₂O₃, eV": {"over_valence": 2.39, "under_conduction": 3.04}, "at the fixed atoms of charge +2": {"vertical_level_eV": 2.76, "relaxation_energy_eV": 2.49}, "eV in a cell of twice the area": 0.32}}, {"charges": "+1/0", "eV": {"HSE06": 2.5, "HISS": 3.01, "TASK": 2.28, "r²SCAN": 1.81}, "against amorphous Si₃N₄": {"in the gap": ["HSE06", "HISS", "TASK", "r²SCAN"]}, "in_HSE06": {"both_charges_can_be_the_lowest": false, "mass_weighted_distortion_angstrom_root_u": 8.7, "note": "The two charges differ in their bonds, so the distortion and any relaxation energy include that rebonding, which may have a barrier.", "from the edges of amorphous Si₃N₄, eV": {"over_valence": 2.5, "under_conduction": 1.94}, "from the edges of amorphous Al₂O₃, eV": {"over_valence": 4.62, "under_conduction": 0.82}, "at the fixed atoms of charge 0": {"vertical_level_eV": 0.78, "relaxation_energy_eV": 1.72}, "eV in a cell of twice the area": 2.49}}, {"charges": "0/−1", "eV": {"HSE06": 2.15, "HISS": 2.73, "TASK": 1.58, "r²SCAN": 1.47}, "against amorphous Si₃N₄": {"in the gap": ["HSE06", "HISS", "TASK", "r²SCAN"]}, "in_HSE06": {"both_charges_can_be_the_lowest": false, "mass_weighted_distortion_angstrom_root_u": 9.4, "note": "The two charges differ in their bonds, so the distortion and any relaxation energy include that rebonding, which may have a barrier.", "from the edges of amorphous Si₃N₄, eV": {"over_valence": 2.15, "under_conduction": 2.3}, "from the edges of amorphous Al₂O₃, eV": {"over_valence": 4.27, "under_conduction": 1.17}, "at the fixed atoms of charge 0": {"vertical_level_eV": 3.26, "relaxation_energy_eV": 1.11}, "at the fixed atoms of charge −1": {"vertical_level_eV": 0.8, "relaxation_energy_eV": 1.35}, "eV in a cell of twice the area": 2.25}}, {"charges": "−1/−2", "eV": {"HSE06": 2.81, "HISS": 3.37, "TASK": 2.45, "r²SCAN": 2.14}, "against amorphous Si₃N₄": {"in the gap": ["HSE06", "HISS", "TASK", "r²SCAN"]}, "in_HSE06": {"both_charges_can_be_the_lowest": false, "mass_weighted_distortion_angstrom_root_u": 7.1, "note": "The two charges differ in their bonds, so the distortion and any relaxation energy include that rebonding, which may have a barrier.", "from the edges of amorphous Si₃N₄, eV": {"over_valence": 2.81, "under_conduction": 1.64}, "from the edges of amorphous Al₂O₃, eV": {"over_valence": 4.93, "under_conduction": 0.51}, "at the fixed atoms of charge −1": {"vertical_level_eV": 3.88, "relaxation_energy_eV": 1.07}, "at the fixed atoms of charge −2": {"vertical_level_eV": 1.04, "relaxation_energy_eV": 1.77}, "eV in a cell of twice the area": 3.02}}, {"charges": "−1/−3", "eV": {"HSE06": 2.71, "HISS": 3.27, "TASK": 2.35, "r²SCAN": 2.1}, "against amorphous Si₃N₄": {"in the gap": ["HSE06", "HISS", "TASK", "r²SCAN"]}, "in_HSE06": {"both_charges_can_be_the_lowest": true, "mass_weighted_distortion_angstrom_root_u": 7.3, "note": "The two charges differ in their bonds, so the distortion and any relaxation energy include that rebonding, which may have a barrier.", "from the edges of amorphous Si₃N₄, eV": {"over_valence": 2.71, "under_conduction": 1.74}, "from the edges of amorphous Al₂O₃, eV": {"over_valence": 4.83, "under_conduction": 0.61}, "eV in a cell of twice the area": 2.87}}, {"charges": "−2/−3", "eV": {"HSE06": 2.61, "HISS": 3.16, "TASK": 2.25, "r²SCAN": 2.05}, "against amorphous Si₃N₄": {"in the gap": ["HSE06", "HISS", "TASK", "r²SCAN"]}, "in_HSE06": {"both_charges_can_be_the_lowest": false, "mass_weighted_distortion_angstrom_root_u": 1.8, "from the edges of amorphous Si₃N₄, eV": {"over_valence": 2.61, "under_conduction": 1.84}, "from the edges of amorphous Al₂O₃, eV": {"over_valence": 4.73, "under_conduction": 0.71}, "at the fixed atoms of charge −2": {"vertical_level_eV": 3.5, "relaxation_energy_eV": 0.89}, "at the fixed atoms of charge −3": {"vertical_level_eV": 1.76, "relaxation_energy_eV": 0.85}, "eV in a cell of twice the area": 2.72}}], "U = E(q+1) + E(q−1) − 2E(q), in eV, by q": {"+1": {"HSE06": 2.23, "HISS": 2.33, "TASK": 2.46, "r²SCAN": 1.94}, "0": {"HSE06": -0.35, "HISS": -0.28, "TASK": -0.7, "r²SCAN": -0.34}, "−1": {"HSE06": 0.66, "HISS": 0.64, "TASK": 0.87, "r²SCAN": 0.67}, "−2": {"HSE06": -0.2, "HISS": -0.21, "TASK": -0.19, "r²SCAN": -0.09}}, "charge_states": [{"charge": "+3", "formation_energy_eV": {"HSE06": -3.01, "HISS": -4.21, "r²SCAN": -1.08}, "in_HSE06": {"net_spin_moment_mu_B": 0, "atoms": [{"atom": "Si31", "bonds_angstrom": {"N113": 1.674, "N83": 1.704, "N109": 1.73, "N63": 1.766}, "bond_angles_degrees": [103.3, 106.5, 108.4, 112.7, 113.0, 113.0], "iao_charge": 1.5, "iao_charge_in_the_clean_stack": 1.51}, {"atom": "Si7", "bonds_angstrom": {"N63": 1.713, "N96": 1.747, "N106": 1.75, "N92": 1.788}, "bond_angles_degrees": [104.1, 106.6, 109.2, 110.0, 112.9, 113.5], "iao_charge": 1.5, "iao_charge_in_the_clean_stack": 1.51}, {"atom": "Si26", "bonds_angstrom": {"N59": 1.707, "N88": 1.719, "N117": 1.74, "N63": 1.756}, "bond_angles_degrees": [95.9, 103.0, 104.8, 104.8, 116.0, 133.1], "iao_charge": 1.51, "iao_charge_in_the_clean_stack": 1.5}, {"atom": "Si19", "bonds_angstrom": {"N118": 1.707, "N73": 1.739, "N106": 1.749, "N126": 1.843}, "bond_angles_degrees": [85.8, 99.2, 109.4, 113.1, 116.6, 130.7], "iao_charge": 1.47, "iao_charge_in_the_clean_stack": 1.5}, {"atom": "N63", "bonds_angstrom": {"Si7": 1.713, "Si26": 1.756, "Si31": 1.766}, "bond_angles_degrees": [105.6, 117.8, 132.9], "iao_charge": -1.11, "iao_charge_in_the_clean_stack": -1.2}, {"atom": "Si23", "bonds_angstrom": {"N101": 1.584, "N88": 1.678, "N77": 1.704}, "bond_angles_degrees": [112.4, 122.0, 125.5], "iao_charge": 1.47, "iao_charge_in_the_clean_stack": 1.46}, {"atom": "Si44", "bonds_angstrom": {"N117": 1.712, "N123": 1.761, "N74": 1.81, "N112": 1.942}, "bond_angles_degrees": [83.9, 98.6, 101.0, 113.4, 124.3, 138.3], "iao_charge": 1.48, "iao_charge_in_the_clean_stack": 1.5}, {"atom": "N59", "bonds_angstrom": {"Si4": 1.685, "Si26": 1.707, "Si3": 1.717}, "bond_angles_degrees": [111.4, 111.5, 114.6], "iao_charge": -1.15, "iao_charge_in_the_clean_stack": -1.15}], "distances_across_the_defect_angstrom": {"Si31–Si26": 2.81, "Si31–Si7": 2.98, "Si7–Si26": 3.18}, "new_bonds_angstrom": {"Si7–N63": 1.71, "Si19–N126": 1.84, "Si26–N59": 1.71, "Si31–N63": 1.77, "Si44–N112": 1.94, "Al131–O184": 1.96}, "broken_bonds_angstrom": {"Si19–N63": 3.89, "Si23–N63": 3.66, "Si44–N59": 2.59, "Si52–N77": 2.86}, "largest_move_of_a_host_atom_angstrom": {"within 5 Å": 2.52, "beyond": 0.32}, "included_correction_for_periodic_images_eV": 0.95, "near_atoms_angstrom": {"N63": [-0.1, -0.11, 0.03], "Si7": [-0.37, 0.53, -1.54], "Si31": [0.77, 0.9, 1.19], "Si26": [-0.93, -1.32, 0.99], "N109": [-0.46, 1.94, 1.82], "N113": [2.04, 1.74, 0.49], "N96": [-1.97, 1.24, -1.52], "N92": [0.81, 1.79, -2.0], "N88": [0.14, -2.65, 0.94], "N59": [-1.16, -0.59, 2.51], "N83": [1.43, 0.0, 2.47], "N106": [-0.46, -0.69, -2.78], "Si3": [-1.79, 1.0, 2.36], "N74": [-2.99, 0.64, 1.16], "N117": [-2.52, -2.02, 0.9], "Si33": [-2.9, 1.85, -0.18], "Si4": [0.2, -0.61, 3.51], "Si23": [0.05, -3.74, -0.33], "N118": [-2.96, -1.85, -1.76], "Si19": [-1.84, -1.73, -3.04], "Si44": [-3.59, -0.97, 1.72], "N77": [-1.55, -3.98, -0.86], "N101": [1.27, -4.53, -0.97], "N126": [-3.01, -0.5, -3.76], "N73": [-1.41, -3.33, -3.58], "N123": [-3.9, -1.03, 3.46], "N112": [-5.2, -2.04, 1.6]}}, "change of HSE06's formation energy in a cell of twice the area, eV": 0.18}, {"charge": "+2", "formation_energy_eV": {"HSE06": 2.05, "HISS": 1.69, "r²SCAN": 3.22}, "in_HSE06": {"net_spin_moment_mu_B": 1, "atoms": [{"atom": "Si31", "bonds_angstrom": {"N113": 1.673, "N83": 1.713, "N109": 1.729}, "bond_angles_degrees": [106.4, 111.0, 112.8], "iao_charge": 1.17, "iao_charge_in_the_clean_stack": 1.51}, {"atom": "Si7", "bonds_angstrom": {"N106": 1.752, "N63": 1.764, "N96": 1.798, "N92": 1.9}, "bond_angles_degrees": [93.4, 97.2, 101.1, 102.4, 116.2, 137.2], "iao_charge": 1.35, "iao_charge_in_the_clean_stack": 1.51}, {"atom": "Si26", "bonds_angstrom": {"N88": 1.696, "N59": 1.706, "N63": 1.726, "N117": 1.74}, "bond_angles_degrees": [90.9, 98.9, 106.8, 115.5, 115.6, 128.3], "iao_charge": 1.48, "iao_charge_in_the_clean_stack": 1.5}, {"atom": "Si19", "bonds_angstrom": {"N118": 1.713, "N73": 1.734, "N106": 1.737, "N126": 1.836}, "bond_angles_degrees": [86.2, 94.3, 110.4, 114.2, 119.6, 130.1], "iao_charge": 1.47, "iao_charge_in_the_clean_stack": 1.5}, {"atom": "N63", "bonds_angstrom": {"Si26": 1.726, "Si7": 1.764, "Si23": 2.11}, "bond_angles_degrees": [82.0, 129.2, 147.5], "iao_charge": -1.05, "iao_charge_in_the_clean_stack": -1.2}, {"atom": "Si44", "bonds_angstrom": {"N117": 1.694, "N123": 1.773, "N74": 1.806, "N112": 1.942}, "bond_angles_degrees": [84.5, 95.4, 105.9, 112.7, 119.5, 139.2], "iao_charge": 1.48, "iao_charge_in_the_clean_stack": 1.5}, {"atom": "N59", "bonds_angstrom": {"Si4": 1.69, "Si26": 1.706, "Si3": 1.709}, "bond_angles_degrees": [112.1, 116.0, 121.5], "iao_charge": -1.13, "iao_charge_in_the_clean_stack": -1.15}, {"atom": "Si52", "bonds_angstrom": {"N57": 1.7, "N95": 1.7, "N124": 1.711}, "bond_angles_degrees": [102.3, 125.0, 132.0], "iao_charge": 1.49, "iao_charge_in_the_clean_stack": 1.46}], "distances_across_the_defect_angstrom": {"Si31–Si7": 2.98, "Si31–Si26": 3.13, "Si7–Si26": 3.15}, "new_bonds_angstrom": {"Si7–N63": 1.76, "Si19–N126": 1.84, "Si26–N59": 1.71, "Si44–N112": 1.94}, "broken_bonds_angstrom": {"Si19–N63": 3.07, "Si44–N59": 2.66, "Si52–N77": 2.67}, "largest_move_of_a_host_atom_angstrom": {"within 5 Å": 1.27, "beyond": 0.29}, "hirshfeld_spins": {"Si31": 0.35, "N63": 0.13, "Si7": 0.12, "N109": 0.08}, "hyperfine_couplings_MHz": [{"atom": "Si31", "isotope": "Si-29", "isotropic": -520.0, "principal_values": [-607.0, -477.4, -475.5]}, {"atom": "N63", "isotope": "N-14", "isotropic": 54.5, "principal_values": [47.9, 48.5, 67.0]}, {"atom": "Si23", "isotope": "Si-29", "isotropic": -41.1, "principal_values": [-49.7, -37.1, -36.6]}, {"atom": "Si7", "isotope": "Si-29", "isotropic": -18.7, "principal_values": [-33.9, -11.5, -10.7]}], "localised_orbitals": [{"eV": 0.4, "spin": "up", "filling": 1.0, "share_on_the_near_atoms": 0.86, "largest_shares": {"Si31": 0.3, "N63": 0.16, "Si7": 0.1, "N109": 0.09}}, {"eV": 2.45, "spin": "down", "filling": 0.0, "share_on_the_near_atoms": 0.84, "largest_shares": {"Si31": 0.29, "Si7": 0.13, "N63": 0.13, "N109": 0.07}}], "included_correction_for_periodic_images_eV": 0.4, "near_atoms_angstrom": {"N63": [-0.27, -1.22, -0.5], "Si7": [-0.34, 0.26, -1.45], "Si31": [0.81, 0.98, 1.2], "Si26": [-0.99, -1.58, 1.03], "N96": [-1.91, 1.14, -1.44], "N109": [-0.48, 1.97, 1.76], "N92": [0.85, 1.65, -1.95], "N59": [-1.1, -0.57, 2.4], "N113": [2.09, 1.86, 0.58], "N83": [1.45, 0.03, 2.47], "N106": [-0.58, -0.59, -2.96], "Si3": [-1.8, 0.99, 2.31], "N88": [-0.01, -2.95, 1.2], "N74": [-3.01, 0.63, 1.14], "Si23": [0.1, -3.3, -0.47], "Si33": [-2.86, 1.86, -0.18], "Si4": [0.22, -0.62, 3.46], "N117": [-2.63, -2.14, 0.98], "N118": [-2.99, -1.86, -1.75], "Si19": [-1.89, -1.73, -3.06], "Si44": [-3.63, -0.97, 1.7], "N57": [-2.33, 3.66, 0.08], "N95": [0.22, 4.32, 0.27], "Si52": [-1.08, 4.39, -0.81], "N126": [-3.07, -0.52, -3.78], "N73": [-1.43, -3.3, -3.61], "N123": [-3.92, -1.03, 3.44], "N124": [-1.18, 4.81, -2.47], "N112": [-5.25, -2.04, 1.59]}}, "change of HSE06's formation energy in a cell of twice the area, eV": -0.04, "higher_forms_without_the_electronic_search": {"r²SCAN": [{"eV_higher": 0.97, "net_spin_moment_mu_B": 1, "new_bonds_angstrom": {"Si26–N59": 1.84}}]}}, {"charge": "+1", "formation_energy_eV": {"HSE06": 2.33, "HISS": 2.37, "r²SCAN": 3.09}, "in_HSE06": {"net_spin_moment_mu_B": 0, "atoms": [{"atom": "Si31", "bonds_angstrom": {"N113": 1.691, "N109": 1.753, "N83": 1.771, "Si7": 2.589}, "bond_angles_degrees": [94.8, 98.4, 100.5, 106.5, 111.2, 143.3], "iao_charge": 1.14, "iao_charge_in_the_clean_stack": 1.51}, {"atom": "Si7", "bonds_angstrom": {"N96": 1.762, "N92": 1.769, "N106": 1.798, "Si31": 2.589}, "bond_angles_degrees": [91.1, 96.5, 105.7, 109.6, 111.7, 141.2], "iao_charge": 1.08, "iao_charge_in_the_clean_stack": 1.51}, {"atom": "Si26", "bonds_angstrom": {"N88": 1.681, "N59": 1.72, "N117": 1.721, "N63": 1.764}, "bond_angles_degrees": [86.2, 98.7, 104.3, 113.0, 114.1, 140.5], "iao_charge": 1.5, "iao_charge_in_the_clean_stack": 1.5}, {"atom": "Si44", "bonds_angstrom": {"N117": 1.709, "N123": 1.784, "N74": 1.798, "N112": 1.929}, "bond_angles_degrees": [84.8, 92.9, 111.8, 112.7, 114.1, 137.9], "iao_charge": 1.47, "iao_charge_in_the_clean_stack": 1.5}, {"atom": "N59", "bonds_angstrom": {"Si4": 1.699, "Si26": 1.72, "Si3": 1.725}, "bond_angles_degrees": [108.3, 118.4, 130.2], "iao_charge": -1.12, "iao_charge_in_the_clean_stack": -1.15}, {"atom": "Al140", "bonds_angstrom": {"O233": 1.755, "O208": 1.764, "O211": 1.787, "O202": 1.803}, "bond_angles_degrees": [85.4, 89.6, 102.7, 103.0, 129.3, 139.8], "iao_charge": 1.36, "iao_charge_in_the_clean_stack": 1.33}, {"atom": "O255", "bonds_angstrom": {"Al159": 1.756, "Al130": 1.763}, "bond_angles_degrees": [116.7], "iao_charge": -0.9, "iao_charge_in_the_clean_stack": -0.88}], "distances_across_the_defect_angstrom": {"Si31–Si7": 2.59, "Si31–Si26": 3.3, "Si7–Si26": 3.57}, "new_bonds_angstrom": {"Si7–Si31": 2.59, "Si26–N59": 1.72, "Si44–N112": 1.93}, "broken_bonds_angstrom": {"Si44–N59": 2.69, "Al140–O255": 2.58}, "largest_move_of_a_host_atom_angstrom": {"within 5 Å": 0.89, "beyond": 0.24}, "localised_orbitals": [{"eV": 4.18, "spin": "both", "filling": 0.0, "share_on_the_near_atoms": 0.53, "largest_shares": {"Si31": 0.18, "Si7": 0.11, "N83": 0.05, "N59": 0.04}}], "included_correction_for_periodic_images_eV": 0.11, "near_atoms_angstrom": {"Si31": [0.73, 0.9, 0.97], "Si7": [-0.25, 0.69, -1.42], "N63": [-0.68, -2.07, -0.76], "Si26": [-1.07, -1.86, 0.95], "N59": [-1.07, -0.65, 2.17], "N109": [-0.53, 1.9, 1.68], "N96": [-1.91, 1.27, -1.42], "N83": [1.45, -0.03, 2.3], "N113": [2.06, 1.83, 0.5], "N106": [-0.44, -0.5, -2.75], "N92": [0.87, 1.92, -2.02], "Si3": [-1.83, 0.9, 2.22], "Si19": [-1.41, -1.89, -2.33], "N74": [-3.08, 0.54, 1.09], "N88": [0.03, -3.1, 1.24], "Si4": [0.21, -0.65, 3.3], "Si33": [-2.89, 1.93, -0.17], "N117": [-2.72, -2.34, 1.06], "Si44": [-3.68, -1.05, 1.66], "N123": [-3.94, -1.1, 3.43], "N112": [-5.3, -2.09, 1.57], "O211": [-0.96, -2.98, -6.56], "Al140": [-0.91, -3.67, -8.21], "O233": [-1.07, -2.06, -8.88], "O208": [0.28, -4.96, -8.06], "O202": [-2.14, -5.0, -8.11], "Al130": [1.12, -3.25, -10.6], "O255": [-0.25, -4.36, -10.6], "Al159": [0.05, 5.02, -11.21]}}, "change of HSE06's formation energy in a cell of twice the area, eV": 0.01, "higher_forms_without_the_electronic_search": {"r²SCAN": [{"eV_higher": 0.26, "net_spin_moment_mu_B": 0, "new_bonds_angstrom": {"Si7–Si31": 2.62, "Si26–N59": 1.85}}, {"eV_higher": 0.66, "net_spin_moment_mu_B": 0, "new_bonds_angstrom": {"Si7–Si31": 2.54, "Si7–N63": 1.87, "Si19–N126": 1.85, "Si26–N59": 1.71, "Si44–N112": 1.95}, "broken_bonds_angstrom": {"Si19–N63": 2.79, "Si44–N59": 2.66}}, {"eV_higher": 0.79, "net_spin_moment_mu_B": 0, "new_bonds_angstrom": {"Si7–O182": 1.82, "Si26–Si31": 2.54}}]}}, {"charge": "0", "formation_energy_eV": {"HSE06": 4.83, "HISS": 5.37, "r²SCAN": 4.91}, "in_HSE06": {"net_spin_moment_mu_B": 1, "atoms": [{"atom": "Si31", "bonds_angstrom": {"N113": 1.709, "N109": 1.758, "N83": 1.758, "Si26": 2.628}, "bond_angles_degrees": [86.7, 102.5, 102.9, 104.5, 109.7, 141.5], "iao_charge": 1.09, "iao_charge_in_the_clean_stack": 1.51}, {"atom": "Si7", "bonds_angstrom": {"N96": 1.741, "N92": 1.752, "N106": 1.78}, "bond_angles_degrees": [97.2, 108.9, 115.3], "iao_charge": 1.1, "iao_charge_in_the_clean_stack": 1.51}, {"atom": "Si26", "bonds_angstrom": {"N88": 1.713, "N63": 1.756, "N117": 1.84, "Si31": 2.628}, "bond_angles_degrees": [86.2, 100.0, 101.1, 110.9, 111.4, 135.9], "iao_charge": 1.12, "iao_charge_in_the_clean_stack": 1.5}], "distances_across_the_defect_angstrom": {"Si31–Si26": 2.63, "Si31–Si7": 2.78, "Si7–Si26": 3.13}, "new_bonds_angstrom": {"Si26–Si31": 2.63}, "largest_move_of_a_host_atom_angstrom": {"within 5 Å": 0.33, "beyond": 0.1}, "hirshfeld_spins": {"Si7": 0.32, "Si26": 0.19, "Si31": 0.1, "N59": 0.07}, "hyperfine_couplings_MHz": [{"atom": "Si7", "isotope": "Si-29", "isotropic": -662.1, "principal_values": [-747.4, -620.3, -618.4]}, {"atom": "Si26", "isotope": "Si-29", "isotropic": -553.7, "principal_values": [-599.3, -531.4, -530.5]}, {"atom": "Si31", "isotope": "Si-29", "isotropic": 68.3, "principal_values": [53.2, 69.4, 82.3]}, {"atom": "N92", "isotope": "N-14", "isotropic": 24.0, "principal_values": [21.6, 22.1, 28.2]}], "localised_orbitals": [{"eV": 1.16, "spin": "up", "filling": 1.0, "share_on_the_near_atoms": 0.87, "largest_shares": {"Si7": 0.27, "Si26": 0.18, "Si31": 0.11, "N59": 0.08}}, {"eV": 2.92, "spin": "down", "filling": 0.0, "share_on_the_near_atoms": 0.87, "largest_shares": {"Si7": 0.29, "Si26": 0.18, "Si31": 0.11, "N59": 0.07}}, {"eV": 4.44, "spin": "up", "filling": 0.0, "share_on_the_near_atoms": 0.53, "largest_shares": {"Si26": 0.15, "Si31": 0.13, "Si7": 0.05, "N117": 0.04}}, {"eV": 4.6, "spin": "down", "filling": 0.0, "share_on_the_near_atoms": 0.6, "largest_shares": {"Si26": 0.17, "Si31": 0.14, "Si7": 0.07, "N117": 0.04}}], "included_correction_for_periodic_images_eV": 0.0, "near_atoms_angstrom": {"Si31": [0.67, 0.69, 1.03], "Si26": [-0.7, -1.5, 0.59], "Si7": [-0.29, 0.72, -1.58], "N63": [-0.43, -2.11, -1.04], "N113": [2.02, 1.57, 0.44], "N109": [-0.37, 1.91, 1.74], "N96": [-1.93, 1.29, -1.49], "N83": [1.34, -0.13, 2.43], "N92": [0.89, 1.92, -2.08], "N106": [-0.53, -0.44, -2.91], "N59": [-1.34, -0.54, 2.62], "N88": [0.16, -2.88, 1.12], "Si3": [-1.72, 1.15, 2.39], "N74": [-2.85, 0.76, 1.18], "N117": [-2.42, -2.07, 0.9], "Si19": [-1.34, -1.94, -2.47], "Si33": [-2.83, 1.94, -0.16]}}, "change of HSE06's formation energy in a cell of twice the area, eV": 0.0, "higher_forms_without_the_electronic_search": {"HSE06": [{"eV_higher": 0.2, "net_spin_moment_mu_B": 1, "new_bonds_angstrom": {"Si7–Si31": 2.61, "Si26–N59": 1.71}, "broken_bonds_angstrom": {"Si44–N59": 2.81, "Al140–O255": 2.55}}], "r²SCAN": [{"eV_higher": 0.17, "net_spin_moment_mu_B": 1, "new_bonds_angstrom": {"Si7–Si31": 2.62, "Si26–N59": 1.71}, "broken_bonds_angstrom": {"Si44–N59": 2.82, "Al140–O255": 2.5}}, {"eV_higher": 0.3, "net_spin_moment_mu_B": 1, "new_bonds_angstrom": {"Si26–Si31": 2.42, "Si39–N117": 2.05}, "broken_bonds_angstrom": {"Si26–N117": 3.62}}, {"eV_higher": 0.87, "net_spin_moment_mu_B": 1, "new_bonds_angstrom": {"Si7–Si31": 2.56, "Si7–N63": 1.87, "Si19–N126": 1.85, "Si26–N59": 1.7}, "broken_bonds_angstrom": {"Si19–N63": 2.81, "Si44–N59": 2.78}}]}}, {"charge": "−1", "formation_energy_eV": {"HSE06": 6.97, "HISS": 8.1, "r²SCAN": 6.38}, "in_HSE06": {"net_spin_moment_mu_B": 0, "atoms": [{"atom": "Si31", "bonds_angstrom": {"N83": 1.686, "N113": 1.692, "N109": 1.748, "Si26": 2.327}, "bond_angles_degrees": [102.5, 104.4, 105.6, 113.1, 114.9, 116.4], "iao_charge": 1.14, "iao_charge_in_the_clean_stack": 1.51}, {"atom": "Si7", "bonds_angstrom": {"N96": 1.728, "N106": 1.772, "N92": 1.798, "Si26": 2.419}, "bond_angles_degrees": [97.4, 99.1, 108.8, 112.0, 117.2, 118.8], "iao_charge": 0.98, "iao_charge_in_the_clean_stack": 1.51}, {"atom": "Si26", "bonds_angstrom": {"N63": 1.735, "N88": 1.799, "Si31": 2.327, "Si7": 2.419}, "bond_angles_degrees": [83.7, 84.4, 84.5, 110.0, 161.0, 162.9], "iao_charge": 0.81, "iao_charge_in_the_clean_stack": 1.5}, {"atom": "N117", "bonds_angstrom": {"Si44": 1.682, "Si28": 1.684, "Si39": 2.014}, "bond_angles_degrees": [85.2, 126.9, 131.8], "iao_charge": -1.09, "iao_charge_in_the_clean_stack": -1.1}, {"atom": "Al143", "bonds_angstrom": {"O220": 1.717, "N108": 1.842, "O254": 1.848, "O217": 2.002}, "bond_angles_degrees": [75.8, 95.1, 102.4, 112.5, 119.2, 128.0], "iao_charge": 1.31, "iao_charge_in_the_clean_stack": 1.32}, {"atom": "O241", "bonds_angstrom": {"Si11": 1.734, "Al167": 2.027, "Al161": 2.032}, "bond_angles_degrees": [107.8, 122.4, 127.0], "iao_charge": -0.85, "iao_charge_in_the_clean_stack": -0.84}], "distances_across_the_defect_angstrom": {"Si31–Si26": 2.33, "Si7–Si26": 2.42, "Si31–Si7": 3.19}, "new_bonds_angstrom": {"Si7–Si26": 2.42, "Si26–Si31": 2.33, "Si39–N117": 2.01, "Al143–O217": 2.0}, "broken_bonds_angstrom": {"Si26–N117": 3.76, "Al143–O241": 2.36}, "largest_move_of_a_host_atom_angstrom": {"within 5 Å": 1.11, "beyond": 0.41}, "localised_orbitals": [{"eV": 1.22, "spin": "both", "filling": 1.0, "share_on_the_near_atoms": 0.87, "largest_shares": {"Si7": 0.22, "Si26": 0.19, "Si31": 0.13, "N83": 0.06}}, {"eV": 3.67, "spin": "both", "filling": 0.0, "share_on_the_near_atoms": 0.84, "largest_shares": {"Si26": 0.44, "Si7": 0.08, "N63": 0.07}}, {"eV": 4.97, "spin": "both", "filling": 0.0, "share_on_the_near_atoms": 0.56, "largest_shares": {"Si26": 0.16, "Si31": 0.1, "Si7": 0.08, "N63": 0.05}}], "included_correction_for_periodic_images_eV": 0.05, "near_atoms_angstrom": {"Si26": [0.19, -1.07, -0.02], "Si31": [0.89, 0.73, 1.29], "Si7": [-0.4, 0.64, -1.63], "N63": [0.0, -2.14, -1.37], "N109": [-0.34, 1.87, 1.77], "N113": [2.08, 1.67, 0.53], "N88": [0.2, -2.58, 0.96], "N96": [-1.97, 1.35, -1.55], "N92": [0.87, 1.84, -2.05], "N59": [-1.31, -0.6, 2.63], "N83": [1.39, -0.03, 2.71], "N74": [-2.78, 0.61, 1.1], "Si3": [-1.71, 1.06, 2.35], "N106": [-0.69, -0.4, -3.04], "Si33": [-2.82, 1.9, -0.17], "Si19": [-1.27, -1.96, -2.5], "Si44": [-2.84, -1.05, 1.97], "N117": [-3.01, -2.57, 1.27], "Si28": [-2.86, -3.1, -0.33], "Si39": [-4.65, -3.75, 1.32], "O217": [-0.8, -3.58, 5.8], "Si11": [-0.21, 3.14, 6.44], "N108": [-0.68, 4.59, 5.64], "Al143": [-0.74, -5.18, 7.01], "O254": [-2.44, -4.48, 7.26], "O241": [-0.13, 3.8, 8.04], "O220": [0.5, -4.76, 8.11], "Al161": [1.49, 4.81, 8.73], "Al167": [-1.23, 3.23, 9.65]}}, "change of HSE06's formation energy in a cell of twice the area, eV": 0.1, "higher_forms_without_the_electronic_search": {"HSE06": [{"eV_higher": 0.06, "net_spin_moment_mu_B": 0, "new_bonds_angstrom": {"Si7–Si31": 2.53, "Si26–Si31": 2.49, "Al143–O217": 2.21}}, {"eV_higher": 0.82, "net_spin_moment_mu_B": 0, "new_bonds_angstrom": {"Si7–Si26": 2.6, "Si26–Si44": 2.26, "Si39–N117": 2.01, "N67–Al133": 2.32, "Al143–O217": 1.97}, "broken_bonds_angstrom": {"Si26–N117": 3.12, "Si44–N123": 3.02, "Al143–O241": 2.5}}], "r²SCAN": [{"eV_higher": 0.19, "net_spin_moment_mu_B": 0, "new_bonds_angstrom": {"Si7–Si31": 2.53, "Si26–Si31": 2.49, "Al143–O217": 2.19}}, {"eV_higher": 0.82, "net_spin_moment_mu_B": 0, "new_bonds_angstrom": {"Si7–Si26": 2.6, "Si26–Si44": 2.27, "Si39–N117": 2.04, "N67–Al133": 2.33}, "broken_bonds_angstrom": {"Si26–N117": 3.13, "Si44–N123": 3.04}}]}}, {"charge": "−2", "formation_energy_eV": {"HSE06": 9.78, "HISS": 11.47, "r²SCAN": 8.52}, "in_HSE06": {"net_spin_moment_mu_B": 1, "atoms": [{"atom": "Si31", "bonds_angstrom": {"N113": 1.692, "N83": 1.699, "N109": 1.731, "Si26": 2.507}, "bond_angles_degrees": [96.3, 106.2, 109.4, 110.1, 113.8, 119.5], "iao_charge": 1.18, "iao_charge_in_the_clean_stack": 1.51}, {"atom": "Si7", "bonds_angstrom": {"N96": 1.725, "N92": 1.762, "N106": 1.765, "Si26": 2.53}, "bond_angles_degrees": [95.6, 97.0, 108.4, 111.0, 112.6, 126.9], "iao_charge": 1.1, "iao_charge_in_the_clean_stack": 1.51}, {"atom": "Si26", "bonds_angstrom": {"N63": 1.761, "N88": 1.799, "Si44": 2.271, "Si31": 2.507, "Si7": 2.53}, "iao_charge": 0.57, "iao_charge_in_the_clean_stack": 1.5}, {"atom": "N117", "bonds_angstrom": {"Si28": 1.673, "Si44": 1.711, "Si39": 2.026}, "bond_angles_degrees": [85.3, 107.8, 151.5], "iao_charge": -1.07, "iao_charge_in_the_clean_stack": -1.1}, {"atom": "Si44", "bonds_angstrom": {"N117": 1.711, "N59": 1.744, "N74": 1.829, "Si26": 2.271}, "bond_angles_degrees": [87.7, 90.2, 105.3, 109.3, 116.7, 136.8], "iao_charge": 1.14, "iao_charge_in_the_clean_stack": 1.5}, {"atom": "N123", "bonds_angstrom": {"Si49": 1.611, "Si20": 1.623}, "bond_angles_degrees": [110.4], "iao_charge": -1.14, "iao_charge_in_the_clean_stack": -1.07}, {"atom": "Al143", "bonds_angstrom": {"O220": 1.715, "O254": 1.836, "N108": 1.837, "O217": 1.955}, "bond_angles_degrees": [77.4, 98.1, 105.7, 113.2, 118.9, 126.1], "iao_charge": 1.31, "iao_charge_in_the_clean_stack": 1.32}, {"atom": "O241", "bonds_angstrom": {"Si11": 1.731, "Al161": 1.997, "Al167": 2.001}, "bond_angles_degrees": [109.3, 122.4, 126.8], "iao_charge": -0.85, "iao_charge_in_the_clean_stack": -0.84}], "distances_across_the_defect_angstrom": {"Si31–Si26": 2.51, "Si7–Si26": 2.53, "Si31–Si7": 3.12}, "new_bonds_angstrom": {"Si7–Si26": 2.53, "Si26–Si31": 2.51, "Si26–Si44": 2.27, "Si39–N117": 2.03, "N67–Al133": 2.27, "Al143–O217": 1.96}, "broken_bonds_angstrom": {"Si26–N117": 3.26, "Si44–N123": 3.12, "Al143–O241": 2.49}, "largest_move_of_a_host_atom_angstrom": {"within 5 Å": 1.03, "beyond": 0.5}, "hirshfeld_spins": {"Si7": 0.27, "Si26": 0.18, "Si31": 0.15, "N96": 0.05}, "hyperfine_couplings_MHz": [{"atom": "Si7", "isotope": "Si-29", "isotropic": -585.8, "principal_values": [-666.1, -546.1, -545.1]}, {"atom": "Si31", "isotope": "Si-29", "isotropic": -251.6, "principal_values": [-291.5, -232.6, -230.7]}, {"atom": "Si26", "isotope": "Si-29", "isotropic": -30.9, "principal_values": [-56.8, -21.7, -14.0]}, {"atom": "N83", "isotope": "N-14", "isotropic": 18.8, "principal_values": [16.3, 16.4, 23.7]}], "localised_orbitals": [{"eV": 0.96, "spin": "up", "filling": 1.0, "share_on_the_near_atoms": 0.68, "largest_shares": {"Si26": 0.17, "Si44": 0.14, "N74": 0.09, "N88": 0.07}}, {"eV": 1.06, "spin": "down", "filling": 1.0, "share_on_the_near_atoms": 0.71, "largest_shares": {"Si26": 0.17, "Si44": 0.15, "N74": 0.08, "N88": 0.07}}, {"eV": 1.42, "spin": "up", "filling": 1.0, "share_on_the_near_atoms": 0.87, "largest_shares": {"Si7": 0.22, "Si26": 0.16, "Si31": 0.15, "N83": 0.06}}, {"eV": 3.16, "spin": "down", "filling": 0.0, "share_on_the_near_atoms": 0.88, "largest_shares": {"Si7": 0.26, "Si26": 0.18, "Si31": 0.15, "N96": 0.05}}, {"eV": 5.2, "spin": "up", "filling": 0.0, "share_on_the_near_atoms": 0.75, "largest_shares": {"Si26": 0.17, "Si31": 0.15, "Si7": 0.14, "N109": 0.07}}, {"eV": 5.37, "spin": "down", "filling": 0.0, "share_on_the_near_atoms": 0.62, "largest_shares": {"Si26": 0.15, "Si31": 0.12, "Si7": 0.1, "N109": 0.06}}], "included_correction_for_periodic_images_eV": 0.21, "near_atoms_angstrom": {"Si26": [-0.2, -1.18, 0.07], "Si31": [0.81, 0.8, 1.24], "Si7": [-0.33, 0.66, -1.66], "N63": [-0.06, -2.16, -1.38], "Si44": [-2.19, -1.01, 1.17], "N109": [-0.36, 1.92, 1.85], "N113": [2.08, 1.64, 0.51], "N96": [-1.9, 1.38, -1.58], "N88": [0.31, -2.67, 0.93], "N92": [0.92, 1.84, -2.06], "N83": [1.38, -0.06, 2.59], "N74": [-2.69, 0.74, 1.0], "N59": [-1.35, -0.56, 2.63], "N106": [-0.65, -0.41, -3.03], "Si3": [-1.78, 1.08, 2.4], "Si33": [-2.75, 2.0, -0.21], "Si19": [-1.28, -2.0, -2.53], "N117": [-2.96, -2.54, 1.16], "Si28": [-2.85, -3.17, -0.39], "N123": [-4.02, -0.87, 3.69], "Si39": [-4.61, -3.7, 1.33], "Si20": [-5.46, -1.37, 3.14], "Si49": [-3.97, -0.96, 5.3], "O217": [-0.82, -3.53, 5.8], "Si11": [-0.22, 3.15, 6.46], "N108": [-0.7, 4.61, 5.67], "Al143": [-0.75, -5.1, 6.97], "O254": [-2.44, -4.44, 7.28], "O241": [-0.12, 3.76, 8.07], "O220": [0.49, -4.77, 8.11], "Al161": [1.46, 4.8, 8.73], "Al167": [-1.24, 3.21, 9.64]}}, "change of HSE06's formation energy in a cell of twice the area, eV": 0.31, "higher_forms_without_the_electronic_search": {"HSE06": [{"eV_higher": 0.45, "net_spin_moment_mu_B": 1, "new_bonds_angstrom": {"Si7–Si26": 2.35, "Si26–Si31": 2.28, "Si39–N117": 1.99, "Al143–O217": 1.95}, "broken_bonds_angstrom": {"Si26–N117": 3.59, "Al143–O241": 2.46}}], "r²SCAN": [{"eV_higher": 0.43, "net_spin_moment_mu_B": 1, "new_bonds_angstrom": {"Si7–Si26": 2.33, "Si26–Si31": 2.28, "Si39–N117": 2.0, "Al143–O217": 1.98}, "broken_bonds_angstrom": {"Si26–N117": 3.63, "Al143–O241": 2.4}}]}}, {"charge": "−3", "formation_energy_eV": {"HSE06": 12.39, "HISS": 14.63, "r²SCAN": 10.57}, "in_HSE06": {"net_spin_moment_mu_B": 0, "atoms": [{"atom": "Si31", "bonds_angstrom": {"N83": 1.706, "N113": 1.718, "N109": 1.764, "Si26": 2.35}, "bond_angles_degrees": [103.2, 104.5, 104.8, 110.0, 115.2, 118.1], "iao_charge": 1.09, "iao_charge_in_the_clean_stack": 1.51}, {"atom": "Si7", "bonds_angstrom": {"N96": 1.745, "N106": 1.798, "N92": 1.809, "Si26": 2.367}, "bond_angles_degrees": [95.4, 99.6, 108.8, 109.1, 114.4, 124.7], "iao_charge": 0.94, "iao_charge_in_the_clean_stack": 1.51}, {"atom": "Si26", "bonds_angstrom": {"N63": 1.797, "N88": 1.924, "Si44": 2.283, "Si31": 2.35, "Si7": 2.367}, "iao_charge": 0.45, "iao_charge_in_the_clean_stack": 1.5}, {"atom": "N117", "bonds_angstrom": {"Si28": 1.669, "Si44": 1.721, "Si39": 2.043}, "bond_angles_degrees": [85.0, 107.9, 153.7], "iao_charge": -1.07, "iao_charge_in_the_clean_stack": -1.1}, {"atom": "Si44", "bonds_angstrom": {"N117": 1.721, "N59": 1.751, "N74": 1.85, "Si26": 2.283}, "bond_angles_degrees": [87.8, 94.3, 103.6, 113.9, 115.3, 133.0], "iao_charge": 1.13, "iao_charge_in_the_clean_stack": 1.5}, {"atom": "N123", "bonds_angstrom": {"Si49": 1.606, "Si20": 1.621}, "bond_angles_degrees": [110.8], "iao_charge": -1.14, "iao_charge_in_the_clean_stack": -1.07}, {"atom": "Al143", "bonds_angstrom": {"O220": 1.716, "N108": 1.835, "O254": 1.838, "O217": 1.939}, "bond_angles_degrees": [77.7, 98.8, 106.3, 113.2, 118.5, 126.0], "iao_charge": 1.3, "iao_charge_in_the_clean_stack": 1.32}, {"atom": "O241", "bonds_angstrom": {"Si11": 1.735, "Al161": 1.99, "Al167": 1.996}, "bond_angles_degrees": [109.6, 122.2, 126.8], "iao_charge": -0.86, "iao_charge_in_the_clean_stack": -0.84}], "distances_across_the_defect_angstrom": {"Si31–Si26": 2.35, "Si7–Si26": 2.37, "Si31–Si7": 3.13}, "new_bonds_angstrom": {"Si7–Si26": 2.37, "Si26–Si31": 2.35, "Si26–Si44": 2.28, "Si39–N117": 2.04, "N67–Al133": 2.23, "Al143–O217": 1.94}, "broken_bonds_angstrom": {"Si26–N117": 3.37, "Si44–N123": 3.21, "Al143–O241": 2.51}, "largest_move_of_a_host_atom_angstrom": {"within 5 Å": 1.1, "beyond": 0.51}, "localised_orbitals": [{"eV": 1.58, "spin": "both", "filling": 1.0, "share_on_the_near_atoms": 0.74, "largest_shares": {"Si26": 0.18, "Si44": 0.17, "N74": 0.1, "N88": 0.09}}, {"eV": 2.17, "spin": "both", "filling": 1.0, "share_on_the_near_atoms": 0.87, "largest_shares": {"Si7": 0.23, "Si26": 0.17, "Si31": 0.14, "N88": 0.06}}], "included_correction_for_periodic_images_eV": 0.73, "near_atoms_angstrom": {"Si26": [-0.12, -1.05, 0.01], "Si31": [0.82, 0.71, 1.25], "Si7": [-0.37, 0.63, -1.64], "N63": [0.0, -2.16, -1.4], "Si44": [-2.1, -1.01, 1.15], "N109": [-0.33, 1.9, 1.86], "N113": [2.07, 1.64, 0.52], "N88": [0.3, -2.68, 0.94], "N96": [-1.93, 1.42, -1.63], "N92": [0.9, 1.85, -2.07], "N74": [-2.66, 0.74, 0.99], "N83": [1.4, -0.04, 2.67], "N59": [-1.36, -0.57, 2.67], "Si3": [-1.76, 1.07, 2.4], "N106": [-0.71, -0.4, -3.07], "Si33": [-2.74, 1.99, -0.23], "Si19": [-1.24, -2.0, -2.52], "N117": [-2.94, -2.52, 1.15], "Si28": [-2.83, -3.16, -0.39], "N123": [-4.02, -0.86, 3.72], "Si39": [-4.6, -3.69, 1.33], "Si20": [-5.45, -1.37, 3.15], "Si49": [-3.97, -0.96, 5.32], "O217": [-0.82, -3.53, 5.8], "Si11": [-0.22, 3.15, 6.46], "N108": [-0.7, 4.61, 5.67], "Al143": [-0.74, -5.09, 6.96], "O254": [-2.43, -4.44, 7.28], "O241": [-0.11, 3.75, 8.08], "O220": [0.49, -4.77, 8.11], "Al161": [1.45, 4.79, 8.73], "Al167": [-1.24, 3.21, 9.63]}}, "change of HSE06's formation energy in a cell of twice the area, eV": 0.42}], "to_add_to_HSE06's_formation_energies_eV": {"with N from amorphous Si₃N₄ that is in equilibrium with the element Si": -1.57}, "agreement_of_the_functionals": {"formation_energies_of_one_sign": "7 of 7"}, "run_times": ["r²SCAN relaxation in our DFT code (256 atoms): 40 s on 16 vCPUs (AMD EPYC).", "search of the defect's forms with the learned potential PET-MAD, 2 runs (255 atoms): 561 to 946 s each on 16 vCPUs (AMD EPYC).", "r²SCAN single point with a search for lower states in our DFT code (256 atoms): 75 s on 16 vCPUs (AMD EPYC).", "r²SCAN rough single points on the proposed forms in our DFT code, 6 runs (255 atoms): 69 to 152 s each on 16 vCPUs (AMD EPYC, AMD EPYC 9755, Intel Xeon, Intel Xeon Platinum 8488C).", "r²SCAN relaxation in our DFT code, 34 runs (255 to 256 atoms): 10 to 22 s each on one H100.", "relaxations with a learned potential, and not DFT, 12 runs (255 atoms): 9 to 19 s each on one shared H100.", "r²SCAN single point with a search for lower states in our DFT code, 8 runs (255 atoms): 10 to 14 s each on one H100.", "HSE06 relaxation in our DFT code (256 atoms): 243 s on 16 vCPUs (AMD EPYC).", "HSE06 single point with a search for lower states in our DFT code (256 atoms): 25 s on one H200.", "HSE06 relaxation in our DFT code, 19 runs (255 to 511 atoms): 12 to 72 s each on one H100.", "HSE06 single point with a search for lower states in our DFT code, 17 runs (255 atoms): 25 to 52 s each on one H100.", "HISS single point with a search for lower states in our DFT code, 7 runs (255 atoms): 39 to 54 s each on one H100.", "HISS single point with a search for lower states in our DFT code (256 atoms): 45 s on one H200.", "TASK single point with a search for lower states in our DFT code, 7 runs (255 atoms): 10 to 14 s each on one H100.", "TASK single point with a search for lower states in our DFT code (256 atoms): 76 s on 16 vCPUs (AMD EPYC).", "HSE06 relaxation in our DFT code (512 atoms): 19 s on one H200."]}